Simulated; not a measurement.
{"formula": "GdSi2", "space_group": "I4_1/amd", "property": "optical response and colour of a metal", "method": {"name": "r²SCAN", "program": "dft", "known_error": "In our tests on 21 metals, its reflectance near 633 nm missed the measured one by 4 percentage points in the median, but by 19 to 28 in copper, TiN and AuAl₂, and in an earlier test by 38 in VN."}, "notes": ["The spectrum is that of independent particles, without local fields or spin–orbit coupling. The free electrons' damping isn't calculated, but taken as 0.1 eV. The transitions between bands are smeared by 0.1 eV, and their lifetimes, which would smooth peaks and dips, are left out.", "A reflectance is a flat surface's at normal incidence, and the colour is that of its mirror reflection in daylight. They and ε are means over polarisations. The film is free-standing and has that mean ε, and the sunlight is AM1.5G. The sphere is far smaller than the wavelength, and a value for a range is a mean over photon energy.", "The lowest plasmon is taken as the first energy at which ε₁ rises through zero with an ε₂ under 2, or under 5 if that zero is sharp. The strongest peak of energy loss can lie far higher. Over 8 eV ε₁ often grazes zero, so the plasmon can be many eV wide, and another zero could have counted. Its energy hasn't been tested against measurement.", "The remaining notes are on the crystal's structure and ground state.", "r²SCAN can choose the wrong magnetic order in a metal."], "caution": "Some of these results are doubtful; see the notes after them.", "values": {"unscreened_plasma_energy_of_free_electrons_eV": 4.73, "least_unscreened_plasma_energy_over_polarisations_eV": 4.33, "polarisation_of_plasmon_and_onset": "along c", "lowest_plasmon_eV": 15.99, "interband_onset_eV": null, "reflectance_percent": {"450 nm": 53, "550 nm": 57, "633 nm": 64, "650 nm": 65}, "permittivity_at_633_nm": {"ε1": -8.9, "ε2": 17}, "interband_ε2": {"0.5 eV": 102, "0.75 eV": 57, "1 eV": 46, "1.25 eV": 35, "1.5 eV": 27, "2 eV": 17, "3 eV": 13, "5 eV": 9.9}, "plasmonic_quality_−ε1/ε2_at_633_nm": 0.51, "colour_CIELAB": {"L*": 81, "a*": 2, "b*": 5, "C*": 6}, "sunlight_absorbed_by_an_opaque_piece_percent": 34, "daylight_through_a_10_nm_film_percent": 27, "width_of_hyperbolic_range_eV": 0.0, "absorption_of_a_small_sphere_in_water_um2_per_um3": {"400 to 700 nm": 17, "700 to 1350 nm": 4.1}, "mean_interband_ε2_from_800_to_2500_nm": 48}, "structure": {"origin_choice": 2, "cell": {"a": 4.077, "c": 14.03}, "sites": [["Gd", "4a", 0, 0.75, 0.125], ["Si", "8e", 0, 0.25, 0.2912]], "relaxed_in": "r²SCAN", "starting_structure": "a calculated one from the Materials Project"}, "ground_state": {"method": "r²SCAN", "program": "dft", "energy_above_hull_meV_per_atom": 41, "magnetic_order": "antiferromagnetic"}, "notes_on_the_results": {"notes": ["The free electrons' plasma energy is 4.73 eV (4.4 across c and 5.3 along c). The plasmon is given for light polarised along c, where the crystal conducts best. With the transitions between bands, the lowest plasmon lies at 15.99 eV, where that polarisation's ε₁ rises through zero and ε₂, with the free electrons' part, is 0.18.", "For light polarised along c, the ε₂ of the transitions between bands is already over 1 at 0.3 eV, the lowest energy that is looked at, so no onset is given. A clear window, in which it stays under 1 just above the plasmon, is looked for only where the plasmon lies under 5 eV.", "At 633 nm, by axis, ε is −6.4 + 18i across c and −14 + 16i along c. Depending on the polarisation, it reflects 60% across c and 71% along c, a contrast of 11 points.", "The absorption of a small sphere of it in water has no strong, clear peak between 0.5 and 5 eV, but rises to 54 μm² per μm³ by 5 eV. The sphere's plasmon needs ε₁ near −3.5 and a small ε₂.", "These are the figures of the magnetic order that is given, and can change much with that order. The plasma energy and colour can be far off if the moments are false. Its magnetic order, with its orbitals, has less symmetry than the structure, and so adds to any difference between polarisations. Domains, or warmth, would average that part out. r²SCAN misplaces the f levels of Gd, so the transitions from or to them are unreliable.", "The remaining notes are on the crystal's structure and ground state.", "In its magnetic order, a distortion strains the crystal by up to 0.5%, which is averaged out in the structure that is given."]}, "run_times": {"this_property": ["r²SCAN single point with independent-particle optics (12 atoms, 432 k-points, 116 empty bands, spin-polarised): 41 min on 16 vCPUs (AMD EPYC)."]}}